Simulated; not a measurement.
{"formula": "Cd2Pt3O8", "space_group": "R-3m", "property": "electric field gradients and quadrupole couplings", "method": {"name": "r²SCAN", "program": "dft", "known_error": "In our tests on 74 crystals, 83 quadrupole couplings of various elements lay typically 10% from the measured ones, and within 25% four times in five, though small ones can be far off."}, "notes": ["The gradients are for atoms at rest. Vzz is the tensor's principal value of largest size. A coupling is the size of eQVzz/h, for the isotope's tabulated quadrupole moment Q (Stone, IAEA, INDC(NDS)-0833, 2021). A site's number counts its element's sites in the structure's order.", "Spin–orbit coupling is left out, which can move the gradients at and beside Pt. In our tests it moved some heavy elements' by next to nothing, and Bi's in Bi₂Se₃ by over half.", "The remaining notes are on the crystal's structure and ground state.", "The gap of an oxide of Zn, Cd, In or tetravalent Sn in r²SCAN is often half the real one."], "structure": {"cell": {"a": 6.175, "c": 15.235}, "sites": [["Cd", "6c", 0, 0, 0.3571], ["Pt", "9d", 0.5, 0, 0.5], ["O", "6c", 0, 0, 0.1034], ["O", "18h", 0.1481, 0.8519, 0.2394]], "relaxed_in": "r²SCAN", "starting_structure": "a guess, made by putting other elements into another crystal's structure, and relaxing or resizing it with learned potentials"}, "values": {"sites": {"Cd": {"Vzz_1e21_V_per_m2": -5.05, "asymmetry": 0.0}, "Pt": {"Vzz_1e21_V_per_m2": null}, "O1": {"Vzz_1e21_V_per_m2": -8.01, "asymmetry": 0.0, "Vzz_axis": "along c", "isotope": "17O", "quadrupole_coupling_size_MHz": 4.96, "highest_NQR_line_MHz": 1.49}, "O2": {"Vzz_1e21_V_per_m2": -11.8, "asymmetry": 0.35, "Vzz_axis": "at 90° to its shortest bond (to Pt)", "isotope": "17O", "quadrupole_coupling_size_MHz": 7.33, "highest_NQR_line_MHz": 2.15}}}, "ground_state": {"method": "r²SCAN", "program": "dft", "energy_above_hull_meV_per_atom": 0, "magnetic_order": "none"}, "notes_on_the_results": {"notes": ["In 10²¹ V/m², Vzz comes out as +15.7 (asymmetry 0.26) at Pt. That isn't given as a value, since it's what is left of large parts that cancel, on which our codes have disagreed.", "By Löwdin's projections, O1's p orbital along the axis of Vzz holds 1.74 electrons, and the two across it 1.55 each on average; O2's p orbital along the axis of Vzz holds 1.88 electrons, and the two across it 1.58 each on average. These counts move charge from anions to cations, so they compare only between sites with like neighbours, and to about 0.03 electron. In our tests such counts followed large changes of a gradient, but not always those of about 10%."]}, "run_times": {"this_property": ["r²SCAN single point with electric field gradients (13 atoms, 6×6×6 k-mesh): 14 s on 4 vCPUs (Intel Xeon).", "r²SCAN single point (13 atoms, 6×6×6 k-mesh): 16 s on 4 vCPUs (Intel Xeon).", "Together these used 2.0 vCPU-minutes."]}}